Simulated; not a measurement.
{"formula": "Na2Al2O(BO3)2", "space_group": "P-31c", "property": "infrared spectrum", "method": {"name": "r²SCAN, from the harmonic vibrations at Γ and the Born charges", "program": "dft", "known_error": "In our tests of r²SCAN on 200 measured infrared and Raman lines of 41 crystals, half of the frequencies were within 1.6% and nine in ten within 7%, soft ones worst, but no intensity was compared with a measurement."}, "notes": ["By symmetry, the optical modes are 5A1g + 12Eg, seen in Raman spectra alone; 7A2u + 13Eu, seen in infrared spectra alone; and 6A1u + 7A2g, seen in neither.", "Only a few kinds of bond are examined in naming a mode's motion, so it may also stretch others.", "The lines are at their harmonic, transverse frequencies, and a negative one is imaginary. Stability away from Γ wasn't calculated. Intensities are areas, averaged over directions and for a mole of the formula as it's written. A relative one has the largest as 100, and is null where symmetry forbids the line. Brackets give the direction of the field that is absorbed. Only the main shares of the kinetic energy are given.", "The remaining notes are on the crystal's structure and ground state.", "The gap in r²SCAN is typically 20 to 30% too narrow, by our tests."], "caution": "Some of these results are doubtful; see the notes after them.", "values": {"infrared_active_lines": 20, "strongest_line_cm-1": null, "as_calculated_for_the_unstable_structure": {"strongest_line_cm-1": 1279, "its_intensity_km_per_mol": 3852, "total_intensity_km_per_mol": 8659, "highest_polar_longitudinal_frequency_cm-1": 1413, "lines": [{"frequency_cm-1": -67, "symmetry": "Eu (⊥ c)", "relative_intensity": 1, "raman_active": false, "kinetic_energy": "O 82%"}, {"frequency_cm-1": -22, "symmetry": "Eg", "relative_intensity": null, "raman_active": true, "kinetic_energy": "O 70%, Na 21%"}, {"frequency_cm-1": 44, "symmetry": "Eu (⊥ c)", "relative_intensity": 0, "raman_active": false, "kinetic_energy": "O 67%"}, {"frequency_cm-1": 55, "symmetry": "A2u (∥ c)", "relative_intensity": 3, "raman_active": false, "kinetic_energy": "Na 84%"}, {"frequency_cm-1": 59, "symmetry": "Eg", "relative_intensity": null, "raman_active": true, "kinetic_energy": "O 44%, Na 25%, Al 22%"}, {"frequency_cm-1": 99, "symmetry": "Eu (⊥ c)", "relative_intensity": 4, "raman_active": false, "kinetic_energy": "Na 74%, O 21%"}, {"frequency_cm-1": 99, "symmetry": "A2g", "relative_intensity": null, "raman_active": false, "kinetic_energy": "Na 46%, O 32%, Al 16%"}, {"frequency_cm-1": 100, "symmetry": "Eg", "relative_intensity": null, "raman_active": true, "kinetic_energy": "O 72%, Al 16%"}, {"frequency_cm-1": 111, "symmetry": "Eg", "relative_intensity": null, "raman_active": true, "kinetic_energy": "Na 49%, O 45%"}, {"frequency_cm-1": 128, "symmetry": "A2g", "relative_intensity": null, "raman_active": false, "kinetic_energy": "Na 53%, O 25%, Al 17%"}, {"frequency_cm-1": 174, "symmetry": "A1u", "relative_intensity": null, "raman_active": false, "kinetic_energy": "O 51%, Na 35%", "motion": "shifts BO₃ groups"}, {"frequency_cm-1": 179, "symmetry": "Eu (⊥ c)", "relative_intensity": 0, "raman_active": false, "kinetic_energy": "Na 62%, O 35%"}, {"frequency_cm-1": 206, "symmetry": "Eu (⊥ c)", "relative_intensity": 2, "raman_active": false, "kinetic_energy": "Na 82%"}, {"frequency_cm-1": 222, "symmetry": "A1g", "relative_intensity": null, "raman_active": true, "kinetic_energy": "O 77%, B 18%", "motion": "shifts BO₃ groups"}, {"frequency_cm-1": 242, "symmetry": "A2u (∥ c)", "relative_intensity": 2, "raman_active": false, "kinetic_energy": "Na 91%"}, {"frequency_cm-1": 244, "symmetry": "Eg", "relative_intensity": null, "raman_active": true, "kinetic_energy": "O 83%", "motion": "turns BO₃ groups"}, {"frequency_cm-1": 247, "symmetry": "Eu (⊥ c)", "relative_intensity": 1, "raman_active": false, "kinetic_energy": "O 53%, Na 32%"}, {"frequency_cm-1": 271, "symmetry": "A1u", "relative_intensity": null, "raman_active": false, "kinetic_energy": "Na 62%, O 30%"}, {"frequency_cm-1": 302, "symmetry": "A2u (∥ c)", "relative_intensity": 2, "raman_active": false, "kinetic_energy": "O 59%, Al 34%"}, {"frequency_cm-1": 314, "symmetry": "Eu (⊥ c)", "relative_intensity": 3, "raman_active": false, "kinetic_energy": "O 90%"}, {"frequency_cm-1": 317, "symmetry": "A2g", "relative_intensity": null, "raman_active": false, "kinetic_energy": "O 72%, Al 22%"}, {"frequency_cm-1": 318, "symmetry": "Eg", "relative_intensity": null, "raman_active": true, "kinetic_energy": "O 93%"}, {"frequency_cm-1": 405, "symmetry": "A1u", "relative_intensity": null, "raman_active": false, "kinetic_energy": "O 82%", "motion": "turns BO₃ groups"}, {"frequency_cm-1": 406, "symmetry": "A1g", "relative_intensity": null, "raman_active": true, "kinetic_energy": "O 85%", "motion": "turns BO₃ groups"}, {"frequency_cm-1": 482, "symmetry": "A2u (∥ c)", "relative_intensity": 4, "raman_active": false, "kinetic_energy": "O 71%, Al 22%"}, {"frequency_cm-1": 497, "symmetry": "A2g", "relative_intensity": null, "raman_active": false, "kinetic_energy": "O 65%, Al 20%"}, {"frequency_cm-1": 518, "symmetry": "Eu (⊥ c)", "relative_intensity": 4, "raman_active": false, "kinetic_energy": "O 50%, Al 43%"}, {"frequency_cm-1": 519, "symmetry": "Eu (⊥ c)", "relative_intensity": 21, "raman_active": false, "kinetic_energy": "O 51%, Al 43%"}, {"frequency_cm-1": 521, "symmetry": "Eg", "relative_intensity": null, "raman_active": true, "kinetic_energy": "O 52%, Al 42%"}, {"frequency_cm-1": 522, "symmetry": "Eg", "relative_intensity": null, "raman_active": true, "kinetic_energy": "O 52%, Al 42%"}, {"frequency_cm-1": 608, "symmetry": "A1g", "relative_intensity": null, "raman_active": true, "kinetic_energy": "Al 71%, B 19%"}, {"frequency_cm-1": 620, "symmetry": "A1u", "relative_intensity": null, "raman_active": false, "kinetic_energy": "Al 74%, B 17%"}, {"frequency_cm-1": 720, "symmetry": "A2u (∥ c)", "relative_intensity": 8, "raman_active": false, "kinetic_energy": "B 79%, O 21%", "motion": "bends BO₃ groups"}, {"frequency_cm-1": 741, "symmetry": "A2g", "relative_intensity": null, "raman_active": false, "kinetic_energy": "B 69%, O 31%", "motion": "bends BO₃ groups"}, {"frequency_cm-1": 753, "symmetry": "A1g", "relative_intensity": null, "raman_active": true, "kinetic_energy": "B 61%, O 31%", "motion": "bends BO₃ groups"}, {"frequency_cm-1": 758, "symmetry": "A1u", "relative_intensity": null, "raman_active": false, "kinetic_energy": "B 63%, O 31%", "motion": "bends BO₃ groups"}, {"frequency_cm-1": 776, "symmetry": "Eu (⊥ c)", "relative_intensity": 5, "raman_active": false, "kinetic_energy": "O 66%, Al 25%", "motion": "bends BO₃ groups"}, {"frequency_cm-1": 777, "symmetry": "Eu (⊥ c)", "relative_intensity": 18, "raman_active": false, "kinetic_energy": "O 66%, Al 25%", "motion": "bends BO₃ groups"}, {"frequency_cm-1": 777, "symmetry": "Eg", "relative_intensity": null, "raman_active": true, "kinetic_energy": "O 66%, Al 25%", "motion": "bends BO₃ groups"}, {"frequency_cm-1": 778, "symmetry": "Eg", "relative_intensity": null, "raman_active": true, "kinetic_energy": "O 66%, Al 25%", "motion": "bends BO₃ groups"}, {"frequency_cm-1": 1006, "symmetry": "A2u (∥ c)", "relative_intensity": 16, "raman_active": false, "kinetic_energy": "O 81%, Al 19%", "motion": "stretches Al–O"}, {"frequency_cm-1": 1016, "symmetry": "A2g", "relative_intensity": null, "raman_active": false, "kinetic_energy": "O 100%", "motion": "stretches B–O symmetrically"}, {"frequency_cm-1": 1019, "symmetry": "A2u (∥ c)", "relative_intensity": 0, "raman_active": false, "kinetic_energy": "O 99%", "motion": "stretches B–O symmetrically"}, {"frequency_cm-1": 1024, "symmetry": "A1g", "relative_intensity": null, "raman_active": true, "kinetic_energy": "O 97%", "motion": "stretches B–O symmetrically"}, {"frequency_cm-1": 1025, "symmetry": "A1u", "relative_intensity": null, "raman_active": false, "kinetic_energy": "O 97%", "motion": "stretches B–O symmetrically"}, {"frequency_cm-1": 1061, "symmetry": "A2g", "relative_intensity": null, "raman_active": false, "kinetic_energy": "O 76%, Al 24%", "motion": "stretches Al–O"}, {"frequency_cm-1": 1278, "symmetry": "Eu (⊥ c)", "relative_intensity": 27, "raman_active": false, "kinetic_energy": "B 72%, O 28%", "motion": "stretches B–O antisymmetrically"}, {"frequency_cm-1": 1279, "symmetry": "Eu (⊥ c)", "relative_intensity": 100, "raman_active": false, "kinetic_energy": "B 72%, O 28%", "motion": "stretches B–O antisymmetrically"}, {"frequency_cm-1": 1284, "symmetry": "Eg", "relative_intensity": null, "raman_active": true, "kinetic_energy": "B 72%, O 28%", "motion": "stretches B–O antisymmetrically"}, {"frequency_cm-1": 1285, "symmetry": "Eg", "relative_intensity": null, "raman_active": true, "kinetic_energy": "B 72%, O 28%", "motion": "stretches B–O antisymmetrically"}]}}, "structure": {"cell": {"a": 4.821, "c": 15.237}, "sites": [["Na", "2a", 0, 0, 0.25], ["Na", "2b", 0, 0, 0], ["Al", "4f", "1/3", "2/3", 0.1372], ["B", "4f", "1/3", "2/3", 0.6021], ["O", "2c", "1/3", "2/3", 0.25], ["O", "12i", 0.0394, 0.3923, 0.6022]], "relaxed_in": "r²SCAN", "starting_structure": "a measured one from the Crystallography Open Database"}, "ground_state": {"method": "r²SCAN", "program": "dft", "energy_above_hull_meV_per_atom": 12, "magnetic_order": "none"}, "notes_on_the_results": {"notes": ["No line or strength counts as a value, since the structure is unstable.", "The Born charges, as means over directions and each element's atoms, are 1.11 for Na, 2.61 for Al, 2.04 for B and −1.65 for O. A line's dipole needn't follow from the mean Born charges, since their principal values run from 0.60 to 2.76 for B and from −2.57 to −1.00 for O.", "An imaginary frequency means that in r²SCAN the crystal would distort along that vibration. Moving the atoms along the vibration at 67i cm⁻¹ would lower the space group to Cc or C2, or further, depending on how its components are combined."]}, "run_times": {"this_property": ["r²SCAN DFPT Γ-point phonons, permittivity and Born charges with their ground state (26 atoms, 48 k-points, further k-points of its own for the field's response): 27 s on 16 vCPUs (AMD EPYC)."]}}